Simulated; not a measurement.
{"formula": "Pt5Cu6Au", "space_group": "Cmmm", "property": "plasma frequency and Fermi velocity", "method": {"name": "r²SCAN", "program": "The DFT code and BoltzTraP2 26.3.1", "known_error": "In our tests on 28 metals, its plasma frequencies missed the measured ones by 13% in the median and were mostly too high, most of all in the magnets Fe and FeSn, at 1.7 and 2.6 times the measured."}, "notes": ["BoltzTraP2 interpolated the bands from 10830 irreducible k-points. The sums over the Fermi surface are at 300 K, without spin–orbit coupling. The plasma frequency is Drude's, unscreened. All electrons are taken to have one mean free path λ, which isn't calculated. Correlations that make electrons heavier are left out."], "structure": {"cell": {"a": 3.914, "b": 11.742, "c": 7.116}, "sites": [["Pt", "2a", 0, 0, 0], ["Pt", "4i", 0, 0.3339, 0], ["Pt", "4j", 0, 0.332, 0.5], ["Cu", "4l", 0, 0.5, 0.2475], ["Cu", "8n", 0, 0.1681, 0.2476], ["Au", "2d", 0, 0, 0.5]], "relaxed_in": "r²SCAN", "starting_structure": "a calculated one from the Alexandria database"}, "values": {"plasma_frequency_eV": 6.0, "rms_fermi_velocity_1e5_m_per_s": 6.37, "resistivity_times_mean_free_path_1e-16_ohm_m2": 9.44, "lowest_plasma_frequency_eV": 5.32, "highest_plasma_frequency_eV": 6.51, "resistivity_times_mean_free_path_along_best_axis_1e-16_ohm_m2": 8.05, "resistivity_times_mean_free_path_along_worst_axis_1e-16_ohm_m2": 12.6}, "ground_state": {"method": "r²SCAN", "program": "dft", "energy_above_hull_meV_per_atom": 19, "magnetic_order": "none"}, "notes_on_the_results": {"notes": ["The plasma frequency is 6.51 eV along a, 6.12 along b and 5.32 along c, with a root mean square of 6.00. On their own k-mesh, these sums have 0.46 states per eV and atom at the Fermi level.", "The resistivity times λ is 8.05 × 10⁻¹⁶ Ω m² along a, 8.77 along b and 12.6 along c, with a harmonic mean of 9.44."]}, "run_times": {"this_property": ["r²SCAN single point with band energies, 31 runs (12 atoms, 300 k-points): from 14 s (bands at 88 k-points) to 61 s (bands at 722 k-points) on 16 vCPUs, summing to 14 min.", "BoltzTraP2, band interpolation and Boltzmann transport, 4 runs (12 atoms, 11 bands): from 14 s (88 irreducible k-points) to 22 s (551 irreducible k-points) on 4 vCPUs (AMD EPYC), summing to 73 s.", "BoltzTraP2, band interpolation and Boltzmann transport, 2 runs (12 atoms, 11 bands): 70 s (3,962 irreducible k-points) and 10 min (10,830 irreducible k-points) on 32 vCPUs (AMD EPYC).", "Together these used 9.9 vCPU-hours."]}}